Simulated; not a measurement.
{"formula": "Ta3P", "space_group": "P4_2/n", "property": "relaxed structure and formation energy", "method": {"name": "r²SCAN", "program": "our DFT code", "known_error": "On compounds other than oxides and halides in our tests, it missed measured formation enthalpies by 0.06 eV per atom and volumes by 1.6% on average. Its competing phases and elements may have used any of our builds. Put on one zero, their energies agreed within 0.13 meV per atom in nine of ten, but about one magnetic run in fifty ended in another state."}, "notes": ["DFT took every step of the relaxation. No distortion of lower symmetry was looked for, except any that an order of spins or orbitals brings, so the crystal may be unstable against one.", "The values with spin–orbit coupling rest on a further run, with no atom moved. All the others leave it out. In our tests on six compounds, our DFT code and VASP differed by 0.01 eV per atom on average in the coupling's effect on the formation energy.", "The hull is built from a list of measured and predicted phases of these elements, in the same method. Most of those were relaxed by a learned potential and then loosely by DFT, which in a few left the potential's cell as it was.", "In our tests the cohesive energies of 22 transition metals missed by 0.4 eV per atom on average, and a compound carries its elements' errors in proportion.", "The states at the Fermi level are averaged over about 0.1 eV.", "A label such as Ta1 counts that element's sites, in the structure's order.", "The formation energy is relative to bcc Ta and black P (measured enthalpies usually start from red P or else from white P, which lies higher)."], "structure": {"origin_choice": 2, "cell": {"a": 10.165, "c": 5.027}, "sites": [["Ta", "8g", 0.0442, 0.5536, 0.2459], ["Ta", "8g", 0.1045, 0.2452, 0.0063], ["Ta", "8g", 0.1552, 0.6596, 0.7405], ["P", "8g", 0.0425, 0.2397, 0.5083]], "relaxed_in": "r²SCAN", "before_relaxation": {"source": "a measured one from the Crystallography Open Database", "space_group": "P4_2/n", "origin_choice": 2, "cell": {"a": 10.155, "c": 5.013}, "sites": [["Ta", "8g", 0.0455, 0.5526, 0.2474], ["Ta", "8g", 0.1048, 0.2463, 0.0044], ["Ta", "8g", 0.1556, 0.659, 0.7435], ["P", "8g", 0.042, 0.2417, 0.5064]]}}, "values": {"formation_energy_eV_per_atom": -0.669, "energy_above_hull_meV_per_atom": 0, "cohesive_energy_eV_per_atom": 7.48, "band_gap_eV": 0.0, "states_at_fermi_level_per_eV_per_atom": 0.5, "unenhanced_sommerfeld_coefficient_mJ_per_K2_per_mol_of_atoms": 1.18, "density_g_per_cm3": 14.68, "volume_Å3_per_atom": 16.23, "magnetic_order": "none", "formation_energy_with_spin_orbit_eV_per_atom": -0.684, "band_gap_with_spin_orbit_eV": 0.0, "states_at_fermi_level_with_spin_orbit_per_eV_per_atom": 0.46, "dimensions_of_bonding": 3, "is_polar": false, "nearest_neighbours_Å": {"Ta–P": 2.56}, "neighbours": {"Ta1": "3 P (1 at 2.56, 1 at 2.59 and 1 at 3.13 Å) and 11 Ta at 2.84 to 3.41 Å [1 more P at 3.45 Å]", "Ta2": "4 P (1 at 2.56, 1 at 2.58 and 2 at 2.60 Å) and 11 Ta at 2.84 to 3.41 Å", "Ta3": "2 P at 2.56 and 2.58 Å and 12 Ta at 2.66 to 3.18 Å", "P": "9 Ta (8 at 2.56 to 2.60 and 1 at 3.13 Å)"}, "lowest_mixture_of_other_formulas": [{"formula": "Ta2P", "space_group": "Pnnm", "share_of_atoms": 0.75, "formation_energy_eV_per_atom": -0.817, "structure_is_from": "the Materials Project"}, {"formula": "Ta", "space_group": "P-42_1m", "share_of_atoms": 0.25, "formation_energy_eV_per_atom": -0.01, "lies_below_the_elements_reference": true, "structure_is_from": "the Materials Project"}], "energy_above_that_mixture_meV_per_atom": -54}, "measured": ["Measured at an unlisted temperature: a = 10.155 Å and c = 5.013 Å (Acta Chemica Scandinavica A 32, 811, 1978; COD 1523984). The relaxed volume is 0.5% larger. In the measured cell, the relaxed fractional coordinates put every atom within 0.03 Å of its measured place.", "Measured: density 14.746 g/cm³ (X-ray).", "Measured: volume 16.15 Å³/atom (diffraction)."], "notes_on_the_results": {"notes": ["Through its 3 P, Ta1 shares edges with 3 Ta, and corners with 18 Ta (Ta–P–Ta 62 to 140°). Through its 4 P, Ta2 shares edges with 7 Ta, and corners with 18 Ta (Ta–P–Ta 68 to 152°). Through its 2 P, Ta3 shares corners with 16 Ta (Ta–P–Ta 62 to 149°).", "Another structure of this formula, one from the Materials Project in space group P4_2/nbc, is level with the crystal, and has nearly the same volume.", "The relaxed crystal is itself among the listed phases, one from the Materials Project, and the Materials Project or the COD lists a sample in its space group.", "No lower state came from starting with parallel or opposed spins."]}, "run_times": {"relaxation_and_ground_state": ["The learned potential PET-MAD, first guess at the structure, which DFT may not use (32 atoms): 20 s on 4 vCPUs (AMD EPYC).", "Our DFT code, r²SCAN single point, 26 runs: from 10 s (32 atoms, 72 k-points, light settings) to 83 s (32 atoms, 72 k-points, spin-polarised, light settings) on 16 vCPUs (AMD EPYC), summing to 11 min.", "Our DFT code, r²SCAN relaxation, 3 runs (32 atoms): from 14 s (72 k-points, 4 steps) to 43 s (72 k-points, 9 steps) on 16 vCPUs (AMD EPYC), summing to 77 s.", "Our DFT code, r²SCAN single point with band energies (32 atoms, 80 k-points, bands at 83 k-points): 37 s on 16 vCPUs (AMD EPYC).", "Our DFT code, r²SCAN single point with density of states (32 atoms, 32 k-points, 256-point k-mesh for the density of states): 21 s on 16 vCPUs (AMD EPYC).", "Our DFT code, r²SCAN+SOC single point with density of states (32 atoms, 32 k-points, 256-point k-mesh for the density of states): 78 s on 16 vCPUs (AMD EPYC).", "Together these used 3.9 vCPU-hours."]}}